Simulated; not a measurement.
{"series": "Wet etching by HF, with 3 further water molecules: Si(OH)–GeH₃, with SiH₃ or GeH₃ on the centre", "what_changes": "the number of GeH₃ groups on the centre", "about": "These values are gathered from the members' own records, and the series may have further members that aren't given here. A pair of members is compared in the methods that have both. The methods disagree on it if two put it in opposite orders, each by more than any stated margin, and it's otherwise too close to tell if one is within that margin. Signs are counted likewise. A percentage is null where the mean size is within the margin. Agreement between methods doesn't show that they're right.", "quantities": [{"quantity": "the free-energy barrier at 25 °C, in kJ/mol, as the largest rise from the separate reactants, their complex or an intermediate", "methods_and_checks": ["Each cluster is a free molecule, whose name gives the bond that breaks after a dash, or as atoms 1 and 2 of its SMILES, and one step's rate isn't a film's etch rate. The functionals' values are def2-TZVPD single points by PySCF 2.15.1, in SMD water unless another continuum is named, on B3LYP-D4's structures, which a learned potential proposed, and with B3LYP-D4's vibrations. Any CCSD(T) is Psi4 1.11's DLPNO, with MP2's correction to the basis limit and ωB97M-V's solvation. The separate reactants are the cluster alone, and the etchant with its waters, each at 1 mol/L but for water, which is pure. Every method's barrier is along the path whose top is the lowest found by ωB97M-V, though it may start from a minimum beside that path, and every method's highest free energy is on that same path, which needn't be the lowest by the other methods. These calculations missed their check against measurements. ωB97M-V's barriers are 13 kJ/mol (17%) off on average for molecules in water, and order 49 of 53 clearly different pairs rightly, but its differences are about as far off as the measured ones are large. Against films' etch rates it's 27 kJ/mol (30%) off for Si, Ge and their compounds, and 44 (54%) too low for metals' oxides. It orders only 24 of 35 clear pairs of films rightly, and wrongly makes nitride faster than silica in dilute HF, and Ge slower than Si in H₂O₂."], "members": [{"member": "Si(SiH₃)₂(OH)–GeH₃", "note": "Associative.", "ωB97M-V": 73.2, "PBE0-D3(BJ)": 78.4, "r²SCAN-D4": 74.2, "LC-ωPBE-D3(BJ)": 93.3, "ωB97M-V in C-PCM": 84.8}, {"member": "Si(GeH₃)(SiH₃)(OH)–GeH₃", "note": "Associative.", "ωB97M-V": 72.0, "PBE0-D3(BJ)": 77.7, "r²SCAN-D4": 72.6, "LC-ωPBE-D3(BJ)": 92.5}, {"member": "Si(GeH₃)₂(OH)–GeH₃", "note": "Associative.", "ωB97M-V": 71.9, "PBE0-D3(BJ)": 78.3, "r²SCAN-D4": 73.6, "LC-ωPBE-D3(BJ)": 92.7, "ωB97M-V in C-PCM": 85.5}]}, {"quantity": "the path's highest free energy above the separate reactants at 25 °C, in kJ/mol", "methods_and_checks": ["Each cluster is a free molecule, whose name gives the bond that breaks after a dash, or as atoms 1 and 2 of its SMILES, and one step's rate isn't a film's etch rate. The functionals' values are def2-TZVPD single points by PySCF 2.15.1, in SMD water unless another continuum is named, on B3LYP-D4's structures, which a learned potential proposed, and with B3LYP-D4's vibrations. Any CCSD(T) is Psi4 1.11's DLPNO, with MP2's correction to the basis limit and ωB97M-V's solvation. The separate reactants are the cluster alone, and the etchant with its waters, each at 1 mol/L but for water, which is pure. Every method's barrier is along the path whose top is the lowest found by ωB97M-V, though it may start from a minimum beside that path, and every method's highest free energy is on that same path, which needn't be the lowest by the other methods. These calculations missed their check against measurements. ωB97M-V's barriers are 13 kJ/mol (17%) off on average for molecules in water, and order 49 of 53 clearly different pairs rightly, but its differences are about as far off as the measured ones are large. Against films' etch rates it's 27 kJ/mol (30%) off for Si, Ge and their compounds, and 44 (54%) too low for metals' oxides. It orders only 24 of 35 clear pairs of films rightly, and wrongly makes nitride faster than silica in dilute HF, and Ge slower than Si in H₂O₂."], "members": [{"member": "Si(SiH₃)₂(OH)–GeH₃", "ωB97M-V": 73.2, "PBE0-D3(BJ)": 78.4, "r²SCAN-D4": 74.2, "LC-ωPBE-D3(BJ)": 93.3, "ωB97M-V in C-PCM": 84.8}, {"member": "Si(GeH₃)(SiH₃)(OH)–GeH₃", "ωB97M-V": 72.0, "PBE0-D3(BJ)": 77.7, "r²SCAN-D4": 72.6, "LC-ωPBE-D3(BJ)": 92.5}, {"member": "Si(GeH₃)₂(OH)–GeH₃", "ωB97M-V": 71.9, "PBE0-D3(BJ)": 78.3, "r²SCAN-D4": 73.6, "LC-ωPBE-D3(BJ)": 92.7, "ωB97M-V in C-PCM": 85.5}]}, {"quantity": "the free energy of the whole reaction with the neutral reagent, between separate molecules with no explicit water at 25 °C, in kJ/mol", "methods_and_checks": ["Each cluster is a free molecule, whose name gives the bond that breaks after a dash, or as atoms 1 and 2 of its SMILES, and one step's rate isn't a film's etch rate. The functionals' values are def2-TZVPD single points by PySCF 2.15.1, in SMD water unless another continuum is named, on B3LYP-D4's structures, which a learned potential proposed, and with B3LYP-D4's vibrations. Any CCSD(T) is Psi4 1.11's DLPNO, with MP2's correction to the basis limit and ωB97M-V's solvation. The separate reactants are the cluster alone, and the etchant with its waters, each at 1 mol/L but for water, which is pure.", "Against eight measured equilibria, ωB97M-V's net reactions are 28 kJ/mol (109%) too favourable for the four in which HF replaces a borate's OH, and 6 (47%) off on average for the rest.", "Against the NBS tables (Wagman et al., J. Phys. Chem. Ref. Data 11, Suppl. 2, 1982), ωB97M-V in SMD hydrates a lone HF 14 kJ/mol (43%) too weakly, and a water 4 kJ/mol (16%) too strongly, which by itself makes the side with HF too high."], "members": [{"member": "Si(SiH₃)₂(OH)–GeH₃", "ωB97M-V": -116.8, "PBE0-D3(BJ)": -96.6, "r²SCAN-D4": -113.0, "LC-ωPBE-D3(BJ)": -105.7, "CCSD(T)": -110.6, "ωB97M-V in C-PCM": -118.3}, {"member": "Si(GeH₃)(SiH₃)(OH)–GeH₃", "ωB97M-V": -119.0, "PBE0-D3(BJ)": -98.6, "r²SCAN-D4": -115.0, "LC-ωPBE-D3(BJ)": -107.9, "CCSD(T)": -112.5, "ωB97M-V in C-PCM": -119.4}, {"member": "Si(GeH₃)₂(OH)–GeH₃", "ωB97M-V": -120.1, "PBE0-D3(BJ)": -99.8, "r²SCAN-D4": -116.3, "LC-ωPBE-D3(BJ)": -108.9, "CCSD(T)": -113.2, "ωB97M-V in C-PCM": -119.8}], "agreement": {"margin": 4.0, "all methods": {"on_each_member's_sign": {"agree": 3, "disagree": 0}, "on_each_pair's_order": {"agree": 0, "disagree": 0, "too_close_to_tell": 3}}, "PBE0-D3(BJ) against ωB97M-V": {"on_each_member's_sign": {"agree": 3, "disagree": 0}, "on_each_pair's_order": {"agree": 0, "disagree": 0, "too_close_to_tell": 3}, "mean_difference": 20.3, "mean_absolute_difference_as_percent_of_the_mean_size": 17.1, "mean_absolute_difference_in_changes_between_members_as_percent_of_their_mean_size": null}, "r²SCAN-D4 against ωB97M-V": {"on_each_member's_sign": {"agree": 3, "disagree": 0}, "on_each_pair's_order": {"agree": 0, "disagree": 0, "too_close_to_tell": 3}, "mean_difference": 3.87, "mean_absolute_difference_as_percent_of_the_mean_size": 3.3, "mean_absolute_difference_in_changes_between_members_as_percent_of_their_mean_size": null}, "LC-ωPBE-D3(BJ) against ωB97M-V": {"on_each_member's_sign": {"agree": 3, "disagree": 0}, "on_each_pair's_order": {"agree": 0, "disagree": 0, "too_close_to_tell": 3}, "mean_difference": 11.1, "mean_absolute_difference_as_percent_of_the_mean_size": 9.4, "mean_absolute_difference_in_changes_between_members_as_percent_of_their_mean_size": null}, "CCSD(T) against ωB97M-V": {"on_each_member's_sign": {"agree": 3, "disagree": 0}, "on_each_pair's_order": {"agree": 0, "disagree": 0, "too_close_to_tell": 3}, "mean_difference": 6.53, "mean_absolute_difference_as_percent_of_the_mean_size": 5.5, "mean_absolute_difference_in_changes_between_members_as_percent_of_their_mean_size": null}, "ωB97M-V in C-PCM against ωB97M-V": {"on_each_member's_sign": {"agree": 3, "disagree": 0}, "on_each_pair's_order": {"agree": 0, "disagree": 0, "too_close_to_tell": 3}, "mean_difference": -0.533, "mean_absolute_difference_as_percent_of_the_mean_size": 0.6, "mean_absolute_difference_in_changes_between_members_as_percent_of_their_mean_size": null}}}]}